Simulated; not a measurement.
{"formula": "Ba10N5IBr4", "space_group": "R-3m", "property": "Bader charges", "method": {"name": "r²SCAN+rVV10, with Bader's analysis of the density", "program": "our DFT code", "known_error": "In our tests on over 100 crystals, our DFT code's and VASP's mean charges of an element differed by 0.01 e in the median, and by about 0.3 e at most, in perchlorates, where our DFT code's match a calculation with all the electrons."}, "notes": ["A Bader charge is not an oxidation state: in a salt it's usually smaller, and in an alloy it also counts how the atoms share the space.", "Our own script averages the atoms' charges, and gives any maximum of the density on a bond between two like atoms of a non-metal or metalloid to those atoms.", "The values leave out spin–orbit coupling.", "The remaining notes are on the crystal's structure and ground state.", "The gap in r²SCAN+rVV10 is typically 20 to 30% too narrow, by our tests."], "values": {"mean_charges_e": {"Ba": 1.34, "N": -1.86, "I": -0.79, "Br": -0.82}, "mean_basin_volumes_Å3": {"Ba": 27.7, "N": 21.8, "I": 45.5, "Br": 38.3}}, "structure": {"cell": {"a": 4.124, "c": 119.284}, "sites": [["Ba", "6c", 0, 0, 0.0536], ["Ba", "6c", 0, 0, 0.1439], ["Ba", "6c", 0, 0, 0.2553], ["Ba", "6c", 0, 0, 0.3456], ["Ba", "6c", 0, 0, 0.4528], ["N", "3a", 0, 0, 0], ["N", "6c", 0, 0, 0.2017], ["N", "6c", 0, 0, 0.3992], ["I", "3b", 0, 0, 0.5], ["Br", "6c", 0, 0, 0.0987], ["Br", "6c", 0, 0, 0.3004]], "relaxed_in": "r²SCAN+rVV10", "starting_structure": "a calculated one from the Materials Project"}, "ground_state": {"method": "r²SCAN+rVV10", "program": "our DFT code", "energy_above_hull_meV_per_atom": 1, "magnetic_order": "none"}, "run_times": {"this_property": ["Our DFT code, r²SCAN+rVV10 single point with Bader charges (20 atoms, 100 k-points): 17 s on 16 vCPUs (Intel Xeon)."]}}